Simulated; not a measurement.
{"reaction": "[Ce(C₂H₃O₂)₂(H₂O)₆]⁺ ⇌ [Ce(C₂H₃O₂)₂(OH)(H₂O)₃] + 2 H₂O + H⁺", "what": "Loss of a proton from Ce(III) with 2 × acetate, at a net charge of +1", "ligand": {"name": "acetate", "as_a_neutral_molecule": "C₂H₄O₂", "SMILES_without_its_movable_protons,_and_with_its_donors_numbered": "[O-:1]C(C)=[O:2]"}, "about": "An equilibrium in water at 25 °C and infinite dilution, of the sort that decides what wet etches, cleans and polishes dissolve and keep in solution. A complex here has one central atom, and is given in its lowest form found, with whatever number of bound waters that has. Ions and ligands are crossed to fill series, so many of these species would really precipitate, polymerise or react further, or form too slowly to be seen, and none of that is considered.", "series": ["Loss of a proton from M(III) with 2 × acetate, at a net charge of +1", "Loss of a proton from Ce(III) with 2 × L, at a net charge of +1", "Loss of a proton from Ce(III) with n × acetate, at a net charge of +3 − n", "Loss of a proton from Ce(III) with 2 × acetate, at a net charge of q"], "method": {"solvent": "There are two models of the water, both inside a continuum. The fuller one gives each solute 12 explicit outer waters, beyond any that are bound to its centre. The other has no outer waters. The continuum has no hydrogen bonds, and hydrates small or highly charged ions too weakly, so without outer waters a reaction that neutralises charge is often too favourable by many powers of ten.", "structures": "The learned potential OrbMol-v2, with a cheap continuum and corrections from DFT, searched the number of bound waters, the donors, the protons' places, the shape and the conformation. The lowest forms were then relaxed in B3LYP-D4 by PySCF, in C-PCM water with SMD's radii, with def2-SVP on H to F, def2-TZVP on heavier atoms (less the main groups' f functions), and diffuse functions on N, chalcogens and halogens. They were ranked by their free energy in ωB97M-V, the main method, less 8 kJ/mol for each bound water, which is our estimate of its gain from outer waters. The lowest was given outer waters, as were any close second and any likely form with one or two more bound waters, which may last only among outer ones. The lowest of those was then taken, by that method and the potential's vibrations, or by DFT's own where those were in doubt. It's used in every method. The model with no outer waters uses the form from which that cluster was begun, which needn't be its own lowest. Except under its clusters, a species is described below as it is with no outer waters.", "outer_waters": "The learned potential searched about 250 arrangements of the outer waters on that form, and B3LYP-D4 relaxed the whole of the likeliest cluster in which the solute keeps its protons and ligands. Its vibrations are from one-sided differences of DFT's forces, less the potential's estimate of their anharmonic error. A solute X has the chemical potential of X(H₂O)₁₂, less that of (H₂O)₁₂ at a twelfth of the liquid's concentration. One minimum so stands for the liquid's many arrangements. Bound waters may come off as it relaxes, which leaves more than 12 outer ones, and those further ones are subtracted at water's own chemical potential. The solute's conformation isn't searched again among the waters, so it may keep an inner hydrogen bond that they would really open. A free ligand, or an ion with only water's ligands, usually has the mean of two or three independent searches. Any CCSD(T) value with outer waters is ωB97M-V's, plus what CCSD(T) changes in the reaction without them, in which each proton is for this counted as H₃O⁺ less H₂O. There is none if a species has another form among the waters.", "free_energies": "All methods share the terms for nuclear motion: a rigid rotor with B3LYP-D4's unscaled harmonic vibrations, from differences of its forces, with Grimme's free-rotor entropy for modes under about 100 cm⁻¹. Small imaginary wavenumbers, which waters' nearly free turns often give, count as real. The terms include the spin's multiplicity and the symmetry number, which for a complex and its clusters is that of its donors on the nearest ideal polyhedron, halved if it's chiral and its ligand isn't. A linear complex has the whole molecule's, if that is larger. Other forms, conformers and orbital degeneracy aren't counted. Solutes are at 1 mol/L, and water is the pure liquid.", "stand_ins": "So it searched again, with a closed-shell element standing in for the centre, for the forms and outer waters of [Ce(C₂H₃O₂)₂(H₂O)₆]⁺, and for the forms and outer waters of [Ce(C₂H₃O₂)₂(OH)(H₂O)₃]. DFT relaxed both results with the real element, and the second was taken if it was clearly lower or a new form.", "energies": "Final energies are single points by PySCF, in the def2-TZVPD basis with density fitting, in SMD's continuum of water at 25 °C, with SMD18's radii for Br and I and at least 2 Å for each metal. Elements past Kr have def2's scalar-relativistic core potentials, and there is no other relativity, no spin–orbit coupling and no counterpoise correction. The second continuum is C-PCM, with 1.2 times the van der Waals radii (1.32 Å for H, and at least 2.4 Å for metals) and no surface tensions. The values in a vacuum are on the same structures. There most ions with two or more negative charges don't bind their last electrons, which only the basis holds in. Ce has def2-TZVP, with no diffuse functions. Open shells are unrestricted. Several fillings of the centre's open shell were tried where its levels lie close. ", "water": "With outer waters, a water molecule's chemical potential is the step from (H₂O)₁₂ to (H₂O)₁₃, by the means of about 16 searches of each. Without them, it's that of one molecule in the continuum, at 55.34 mol/L.", "protons": "With outer waters, the proton's chemical potential is calculated, as the step from (H₂O)₁₂ to H⁺(H₂O)₁₂. Without them it isn't calculated: its hydration free energy is −1112.5 kJ/mol, which Tissandier and colleagues derived from measurements (as given by Kelly, Cramer and Truhlar, J. Phys. Chem. B 111, 408).", "properties": "Charges, spins and Wiberg's bond orders are of ωB97M-V's orbitals in SMD, in intrinsic atomic orbitals that are built on the free atoms' Hartree–Fock orbitals. The frontier levels are that calculation's too, where the lowest empty one is often a diffuse state, and the dipole is about the centre of mass.", "tests": "Of 464 species that were searched again with twice the starts, 13 came out over 14 kJ/mol lower with outer waters, which is 2.5 powers of ten in a constant, and 13 as much higher. The largest fall was 25 kJ/mol. Of 925 searches of outer waters on ions that had several, 1 ended over 25 kJ/mol above their middle one, or the lower of two. Such a stray is left out, but wouldn't be noticed in a complex with a ligand, which nearly always has only one. In 189 reactions with no outer waters, ωB97M-V/def2-QZVPPD was 2.9 kJ/mol from the main method on average (4.2% of their free energies' mean size). In 189 reactions with no outer waters, ωB97M-V by Psi4 was 0.9 kJ/mol from the main method on average (1.3% of their free energies' mean size).", "runs": "The runs below include those on rival forms, whose warnings needn't apply to the forms that are used."}, "results": [{"model": "with 12 outer waters", "equation": "[Ce(C₂H₃O₂)₂(H₂O)₆]⁺ ⇌ [Ce(C₂H₃O₂)₂(OH)(H₂O)₃] + 2 H₂O + H⁺", "known_error": "Against 183 pKa values of complexes and oxoacids that were measured, or follow from measured constants, ωB97M-V's values with 12 outer waters were 1.6 powers of ten off on average (26% of their mean size), with a mean error of −0.3. The other methods' average misses were: PBE0-D3(BJ) 2.2, r²SCAN-D4 2.6, CCSD(T) 2.1 (on 81). Between like-charged cases that differ only in the ion or the ligand, the 1548 changes were off by 55% of their measured mean size, and 90% of the 1221 of a power of ten or more had the right sign. Within one oxidation state, the 563 changes were off by 80% of their measured mean size, and 85% of the 362 of a power of ten or more had the right sign. The check of ωB97M-V, whose marks were 2 powers of ten, 50% and 85%, was missed. For the 50 with this case's charges, the mean error was −0.1, with a standard deviation of 2.5. Too few have this ion or this ligand to give an error for those.", "scatter": "Independent searches of one solute's outer waters scatter by about 6 kJ/mol, which here is a standard deviation of about 1.4 in the value.", "pKa": {"ωB97M-V": 11.6, "PBE0-D3(BJ)": 8.1, "r²SCAN-D4": 8.2}, "agreement": "The 3 methods agree in sign, and span 3.5, or 30% of ωB97M-V's value. They share the structures and the model of the water, whose errors aren't in that spread."}, {"model": "with no outer waters", "equation": "[Ce(C₂H₃O₂)₂(H₂O)₆]⁺ ⇌ [Ce(C₂H₃O₂)₂(OH)(H₂O)₃] + 2 H₂O + H⁺", "known_error": "Against 184 pKa values of complexes and oxoacids that were measured, or follow from measured constants, ωB97M-V's values with no outer waters were 3.7 powers of ten off on average (61% of their mean size), with a mean error of −1.6. The other methods' average misses were: PBE0-D3(BJ) 3.7, r²SCAN-D4 3.6, LC-ωPBE-D3(BJ) 3.8, CCSD(T) 4.3 (on 98). Between like-charged cases that differ only in the ion or the ligand, the 1583 changes were off by 91% of their measured mean size, and 87% of the 1256 of a power of ten or more had the right sign. Within one oxidation state, the 564 changes were off by 118% of their measured mean size, and 85% of the 363 of a power of ten or more had the right sign. The check of ωB97M-V, whose marks were 2 powers of ten, 50% and 85%, was missed. For the 50 with this case's charges, the mean error was −2.6, with a standard deviation of 3.1. Too few have this ion or this ligand to give an error for those.", "pKa": {"ωB97M-V": 9.3, "PBE0-D3(BJ)": 11.2, "r²SCAN-D4": 10.3, "LC-ωPBE-D3(BJ)": 10.5}, "agreement": "The 4 methods agree in sign, and span 1.9, or 20% of ωB97M-V's value. They share the structures and the model of the water, whose errors aren't in that spread.", "in_another_continuum": {"ωB97M-V in C-PCM": 8.4}}], "free_energy's_parts_kJ_per_mol": {"ωB97M-V energy in a vacuum": 1191.5, "ωB97M-V SMD solvation": 95.6, "the protons' cited hydration": -1112.5, "B3LYP-D4 nuclear motion, with spin and symmetry": -121.5, "total with no outer waters": 53.1, "ωB97M-V change to the model with outer waters": 12.9, "total with 12 outer waters": 66.0}, "species": [{"species": "[Ce(C₂H₃O₂)₂(H₂O)₆]⁺", "spin": "doublet", "spins_tried": ["doublet"], "ωB97M-V_⟨S²⟩": 0.75, "coordination_number": 9, "shape": "capped square antiprismatic", "bonds_to_the_centre": [{"donor": "carboxyl O of C₂H₃O₂", "B3LYP-D4_lengths_Å": [2.524, 2.544, 2.586], "ωB97M-V_bond_orders": [0.37, 0.33, 0.3]}, {"donor": "H₂O", "B3LYP-D4_lengths_Å": [2.601, 2.604, 2.607, 2.624, 2.634, 2.64], "ωB97M-V_bond_orders": [0.29, 0.29, 0.28, 0.28, 0.28, 0.26]}], "ωB97M-V_charges_e": {"Ce": 1.43, "C₂H₃O₂, on average": -0.62, "H₂O, on average": 0.13}, "ωB97M-V_spin_on_the_centre": 1.01, "most_positive_proton": {"on": "O", "ωB97M-V_charge_e": 0.427, "B3LYP-D4_bond_length_Å": 0.97}, "ωB97M-V_levels_eV": {"highest filled": -8.78, "lowest empty": 0.36}, "ωB97M-V_dipole_D": 10.64, "ωB97M-V_SMD_solvation_energy_kJ_per_mol": -355.2, "B3LYP-D4_zero_point_energy_kJ_per_mol": 640.7, "symmetry_number": 0.5, "searched": {"relaxations by the learned potential": 1240, "constitutions ranked by DFT": 174, "forms that DFT began to relax": 24}, "other_forms": [{"form": "[Ce(C₂H₃O₂)₂(H₂O)₅]⁺", "spin": "doublet", "shape": "tricapped trigonal prismatic", "donors": {"carboxyl O of C₂H₃O₂": 4, "H₂O": 5}, "free_energy_above_it_with_no_outer_waters_kJ_per_mol": {"ωB97M-V": -5.2, "PBE0-D3(BJ)": -3.8, "r²SCAN-D4": -1.3, "LC-ωPBE-D3(BJ)": -9.3}}, {"form": "[Ce(C₂H₃O₂)₂(H₂O)₆]⁺", "spin": "doublet", "shape": "bicapped square antiprismatic", "donors": {"carboxyl O of C₂H₃O₂": 4, "H₂O": 6}, "free_energy_above_it_with_no_outer_waters_kJ_per_mol": {"ωB97M-V": 6.6, "PBE0-D3(BJ)": 14.8, "r²SCAN-D4": 7.4, "LC-ωPBE-D3(BJ)": 11.1}}], "B3LYP-D4_harmonic_wavenumbers_cm⁻¹": "3i 31 39 44 51 58 61 66 71 76 80 87 93 104 109 112 116 120 128 129 144 149 163 170 182 201 208 212 223 232 238 241 265 267 289 292 326 328 359 374 381 388 454 469 480 490 511 612 615 658 678 819 875 950 960 1014 1019 1046 1047 1343 1346 1396 1399 1421 1421 1463 1481 1523 1524 1557 1562 1563 1566 1598 1605 3041 3041 3124 3126 3160 3163 3399 3449 3710 3756 3758 3759 3806 3810 3818 3836 3837 3838", "B3LYP-D4_atoms_Å": "Ce 0.000 0.000 0.000; O 1.425 1.308 1.621; C 1.196 1.737 2.798; C 2.242 2.619 3.441; O 0.128 1.476 3.427; H 3.252 2.248 3.215; H 2.154 3.628 3.005; H 2.095 2.692 4.526; O -2.102 -1.407 -0.269; C -2.679 -0.611 -1.078; C -4.078 -0.908 -1.553; O -2.090 0.447 -1.457; H -4.783 -0.468 -0.828; H -4.260 -1.991 -1.589; H -4.267 -0.451 -2.533; O -0.344 -1.057 2.388; O -1.691 1.437 1.363; O 0.382 -0.881 -2.442; O 0.258 2.332 -1.121; O 2.546 0.242 -0.655; O 1.004 -2.402 0.140; H -0.273 -0.251 2.952; H -1.242 -1.394 2.527; H -1.838 2.320 0.991; H -1.189 1.579 2.202; H -0.266 -0.497 -3.054; H 1.249 -0.682 -2.828; H 1.160 2.534 -1.419; H -0.302 2.454 -1.904; H 3.026 -0.600 -0.685; H 2.860 0.689 0.151; H 0.684 -2.873 0.925; H 0.786 -2.976 -0.611", "forms_compared_with_outer_waters": {"about": "Each is from its own search, and as DFT left it. Their free energies are by ωB97M-V and the learned potential's vibrations, and are unsure by about 10 kJ/mol. ", "forms": [{"form": "[Ce(C₂H₃O₂)₂(H₂O)₆]⁺", "spin": "doublet", "shape": "capped square antiprismatic", "donors": {"carboxyl O of C₂H₃O₂": 3, "H₂O": 6}, "free_energy_kJ_per_mol": 0}, {"form": "[Ce(C₂H₃O₂)₂(H₂O)₅]⁺", "spin": "doublet", "shape": "capped square antiprismatic", "donors": {"carboxyl O of C₂H₃O₂": 4, "H₂O": 5}, "free_energy_kJ_per_mol": 6}]}, "its_clusters_with_outer_waters": [{"hydrogen_bonds_given_to_the_outer_waters": 9, "hydrogen_bonds_taken_from_them": 10, "ωB97M-V_charge_on_them_e": -0.02, "B3LYP-D4_bonds_to_the_centre_Å": {"carboxyl O of C₂H₃O₂": [2.585, 2.597, 2.646], "H₂O": [2.587, 2.61, 2.618, 2.62, 2.626, 2.636]}, "ωB97M-V_chemical_potential_less_that_with_no_outer_waters_kJ_per_mol": -12.1}], "the_first_cluster's_B3LYP-D4_atoms_Å": "Ce 0.000 0.000 0.000; O 1.386 1.502 1.602; C 1.164 1.879 2.793; C 2.112 2.860 3.438; O 0.150 1.485 3.448; H 2.188 2.675 4.518; H 3.105 2.825 2.970; H 1.699 3.873 3.298; O -2.150 -1.433 -0.092; C -2.805 -0.679 -0.885; C -4.205 -1.060 -1.274; O -2.264 0.380 -1.316; H -4.619 -0.371 -2.020; H -4.834 -1.048 -0.370; H -4.209 -2.090 -1.663; O -0.190 -1.029 2.402; O -1.726 1.370 1.429; O 0.249 -0.662 -2.521; O 0.156 2.290 -1.193; O 2.526 0.178 -0.630; O 0.892 -2.473 -0.186; H -0.146 -0.219 2.961; H -1.088 -1.428 2.549; H -1.889 2.238 0.981; H -1.187 1.561 2.229; H 0.166 0.132 -3.103; H 1.128 -1.057 -2.693; H 1.003 2.745 -0.962; H 0.128 2.196 -2.176; H 2.824 -0.586 -1.172; H 3.108 0.210 0.143; H 1.260 -2.765 0.684; H 0.150 -3.093 -0.406; O -3.865 0.393 2.972; H -3.669 0.736 3.875; H -3.187 0.802 2.391; O 2.632 -2.053 -2.194; H 2.093 -2.470 -1.479; H 3.243 -2.725 -2.528; O -1.993 3.596 -0.116; H -1.193 3.260 -0.589; H -1.723 4.438 0.279; O -0.947 2.644 5.602; H -0.445 2.233 4.850; H -0.417 2.464 6.393; O 1.828 -2.846 2.356; H 1.597 -3.659 2.829; H 1.106 -2.205 2.567; O -2.707 -2.067 2.527; H -2.684 -2.007 1.548; H -3.194 -1.247 2.788; O -3.355 1.329 5.541; H -3.290 0.580 6.153; H -2.479 1.787 5.606; O -1.323 -3.927 -0.899; H -1.826 -3.187 -0.498; H -1.324 -3.676 -1.853; O -0.198 1.689 -3.825; H -1.185 1.778 -3.895; H 0.183 2.065 -4.632; O -2.884 1.693 -3.586; H -2.777 1.228 -2.716; H -3.270 2.555 -3.368; O -1.391 -2.725 -3.399; H -0.824 -1.962 -3.135; H -0.949 -3.111 -4.169; O 2.411 3.367 -0.114; H 3.226 3.067 -0.545; H 2.223 2.687 0.578"}, {"species": "[Ce(C₂H₃O₂)₂(OH)(H₂O)₃]", "spin": "doublet", "spins_tried": ["doublet"], "ωB97M-V_⟨S²⟩": 0.751, "coordination_number": 8, "shape": "distorted dodecahedral", "bonds_to_the_centre": [{"donor": "carboxyl O of C₂H₃O₂", "B3LYP-D4_lengths_Å": [2.55, 2.586, 2.612, 2.634], "ωB97M-V_bond_orders": [0.32, 0.3, 0.28, 0.27]}, {"donor": "OH", "B3LYP-D4_lengths_Å": [2.265], "ωB97M-V_bond_orders": [0.8]}, {"donor": "H₂O", "B3LYP-D4_lengths_Å": [2.618, 2.627, 2.635], "ωB97M-V_bond_orders": [0.27, 0.27, 0.26]}], "ωB97M-V_charges_e": {"Ce": 1.37, "C₂H₃O₂, on average": -0.64, "OH": -0.54, "H₂O, on average": 0.15}, "ωB97M-V_spin_on_the_centre": 1.01, "most_positive_proton": {"on": "O", "ωB97M-V_charge_e": 0.427, "B3LYP-D4_bond_length_Å": 0.97}, "ωB97M-V_levels_eV": {"highest filled": -8.195, "lowest empty": 0.396}, "ωB97M-V_dipole_D": 8.81, "ωB97M-V_SMD_solvation_energy_kJ_per_mol": -198.0, "B3LYP-D4_zero_point_energy_kJ_per_mol": 472.9, "symmetry_number": 0.5, "searched": {"relaxations by the learned potential": 400, "constitutions ranked by DFT": 64, "forms that DFT began to relax": 18}, "other_forms": [{"form": "[Ce(C₂H₃O₂)₂(OH)(H₂O)₃]", "spin": "doublet", "shape": "pentagonal bipyramidal", "donors": {"carboxyl O of C₂H₃O₂": 3, "H₂O": 3, "OH": 1}, "free_energy_above_it_with_no_outer_waters_kJ_per_mol": {"ωB97M-V": 5.7, "PBE0-D3(BJ)": -1.3, "r²SCAN-D4": 5.3, "LC-ωPBE-D3(BJ)": 3.1}}, {"form": "[Ce(C₂H₃O₂)₂(OH)(H₂O)₂]", "spin": "doublet", "shape": "pentagonal bipyramidal", "donors": {"carboxyl O of C₂H₃O₂": 4, "OH": 1, "H₂O": 2}, "free_energy_above_it_with_no_outer_waters_kJ_per_mol": {"ωB97M-V": 5.7, "PBE0-D3(BJ)": 0.3, "r²SCAN-D4": 8.7, "LC-ωPBE-D3(BJ)": -0.5}}], "B3LYP-D4_harmonic_wavenumbers_cm⁻¹": "24 29 33 36 44 52 56 59 63 64 73 77 83 91 93 99 117 141 146 160 171 176 191 205 210 220 224 255 271 284 356 364 375 384 470 470 608 612 670 678 945 948 1014 1015 1048 1049 1344 1345 1398 1398 1422 1423 1474 1476 1522 1525 1567 1567 1569 3041 3042 3125 3126 3160 3162 3758 3761 3762 3826 3836 3840 3841", "B3LYP-D4_atoms_Å": "Ce 0.000 0.000 0.000; O -0.785 0.280 2.475; C -1.908 0.798 2.181; C -2.847 1.232 3.282; O -2.265 0.933 0.969; H -2.309 1.397 4.224; H -3.588 0.430 3.438; H -3.394 2.139 2.988; O 2.097 1.150 0.983; C 1.788 2.289 0.518; C 2.668 3.485 0.787; O 0.722 2.441 -0.162; H 3.657 3.179 1.152; H 2.182 4.107 1.556; H 2.768 4.098 -0.120; O 1.165 -0.819 -1.761; O -1.643 -2.060 0.035; O -1.550 0.687 -1.995; O 1.245 -1.936 1.268; H -2.570 -1.834 -0.144; H 1.082 -1.908 2.224; H 1.956 -1.375 -1.787; H -2.492 0.784 -1.781; H -1.522 0.107 -2.772; H 2.211 -1.917 1.179; H -1.435 -2.780 -0.581", "forms_compared_with_outer_waters": {"about": "Each is from its own search, and as DFT left it. Their free energies are by ωB97M-V and the learned potential's vibrations, and are unsure by about 10 kJ/mol. ", "forms": [{"form": "[Ce(C₂H₃O₂)₂(OH)(H₂O)₃]", "spin": "doublet", "shape": "square antiprismatic", "donors": {"carboxyl O of C₂H₃O₂": 4, "OH": 1, "H₂O": 3}, "free_energy_kJ_per_mol": 0}, {"form": "[Ce(C₂H₃O₂)₂(OH)(H₂O)₄]", "spin": "doublet", "shape": "capped square antiprismatic", "donors": {"carboxyl O of C₂H₃O₂": 4, "OH": 1, "H₂O": 4}, "free_energy_kJ_per_mol": 1}, {"form": "[Ce(C₂H₃O₂)₂(OH)(H₂O)₃]", "spin": "doublet", "shape": "pentagonal bipyramidal", "donors": {"carboxyl O of C₂H₃O₂": 3, "H₂O": 3, "OH": 1}, "free_energy_kJ_per_mol": 2}]}, "its_clusters_with_outer_waters": [{"hydrogen_bonds_given_to_the_outer_waters": 7, "hydrogen_bonds_taken_from_them": 8, "ωB97M-V_charge_on_them_e": -0.13, "B3LYP-D4_bonds_to_the_centre_Å": {"carboxyl O of C₂H₃O₂": [2.597, 2.623, 2.627, 2.657], "OH": [2.36], "H₂O": [2.516, 2.574, 2.595]}, "ωB97M-V_chemical_potential_less_that_with_no_outer_waters_kJ_per_mol": -24.3}], "the_first_cluster's_B3LYP-D4_atoms_Å": "Ce 0.000 0.000 0.000; O -0.484 0.439 2.576; C -1.684 0.807 2.391; C -2.553 1.184 3.561; O -2.172 0.827 1.216; H -1.948 1.455 4.436; H -3.171 0.308 3.819; H -3.232 2.005 3.290; O 2.185 1.459 0.008; C 1.575 2.560 0.167; C 2.343 3.845 0.319; O 0.304 2.569 0.228; H 3.338 3.767 -0.138; H 2.470 4.039 1.397; H 1.783 4.687 -0.111; O 1.041 -1.064 -1.831; O -1.632 -1.990 -0.067; O -1.377 0.938 -1.885; O 1.266 -1.813 1.358; H -2.509 -1.769 -0.478; H 0.849 -2.020 2.232; H 0.619 -1.922 -1.999; H -2.349 1.053 -1.998; H -0.967 0.780 -2.768; H 1.487 -2.669 0.923; H -1.230 -2.717 -0.607; O 0.322 0.349 -3.936; H 0.666 -0.236 -3.187; H 0.054 -0.263 -4.637; O -0.072 -2.039 3.735; H -0.889 -2.451 3.362; H -0.222 -1.081 3.581; O -2.325 -2.949 2.423; H -2.443 -3.907 2.347; H -2.084 -2.646 1.513; O -0.305 -3.861 -1.519; H -0.701 -4.724 -1.706; H 0.541 -4.046 -1.043; O -4.083 1.285 -1.833; H -4.057 1.958 -1.101; H -4.620 1.665 -2.544; O -4.083 -1.354 -1.029; H -4.379 -1.899 -1.774; H -4.144 -0.423 -1.350; O -3.677 2.869 0.312; H -2.958 3.513 0.090; H -3.189 2.114 0.731; O 2.065 -3.958 -0.161; H 2.571 -4.716 0.168; H 2.716 -3.351 -0.611; O -1.519 4.516 -0.181; H -1.436 4.792 -1.106; H -0.787 3.861 -0.042; O 3.745 -0.516 1.172; H 3.383 0.320 0.812; H 2.930 -1.012 1.407; O 3.490 -1.968 -1.301; H 2.600 -1.569 -1.546; H 3.748 -1.473 -0.494; O -5.245 4.021 2.268; H -5.952 3.385 2.452; H -4.700 3.590 1.565"}], "run_times": ["a search by a learned potential (OrbMol-v2, with a cheap continuum), with single points by B3LYP-D4 in C-PCM water in PySCF (39 atoms): 1,544 s on 16 vCPUs (AMD EPYC).", "relaxation of the likeliest forms by B3LYP-D4 in C-PCM water, in PySCF, 7 runs (33 to 36 atoms): 814 to 4,690 s each on 16 vCPUs (AMD EPYC, Intel Xeon).", "a search by a learned potential (OrbMol-v2, with a cheap continuum), with single points and forces by B3LYP-D4 in C-PCM water in PySCF, 3 runs (35 to 36 atoms): 2,840 to 3,392 s each on 16 vCPUs (AMD EPYC, Intel Xeon).", "a search by a learned potential (OrbMol-v2, with a cheap continuum and a closed-shell stand-in for the centre), with single points by B3LYP-D4 in C-PCM water in PySCF (36 atoms): 2,073 s on 16 vCPUs (AMD EPYC).", "a search by a learned potential (OrbMol-v2, with a cheap continuum and a closed-shell stand-in for the centre), with single points and forces by B3LYP-D4 in C-PCM water in PySCF, 3 runs (35 to 39 atoms): 3,692 to 3,942 s each on 16 vCPUs (AMD EPYC).", "a search by a learned potential (OrbMol-v2, with a cheap continuum), with single points by B3LYP-D4 in C-PCM water in PySCF (3 atoms): 18 s on 8 vCPUs (AMD EPYC).", "relaxation of the likeliest forms by B3LYP-D4 in C-PCM water, in PySCF (3 atoms): 17 s on 4 vCPUs (AMD EPYC).", "vibrations by B3LYP-D4 in C-PCM water, in PySCF (3 atoms): 5 s on 4 vCPUs (AMD EPYC).", "def2-TZVPD single points in PySCF, in four functionals in SMD water, and in ωB97M-V also in C-PCM and a vacuum, 2 runs (3 to 20 atoms): 11 to 1,580 s each on 4 vCPUs (AMD EPYC).", "def2-TZVPD single points in PySCF, in four functionals in SMD water, and in ωB97M-V also in C-PCM and a vacuum, 12 runs (23 to 33 atoms): 816 to 2,471 s each on 8 vCPUs (AMD EPYC, Intel Xeon).", "def2-TZVPD single points in PySCF, in four functionals in SMD water, and in ωB97M-V also in C-PCM and a vacuum, 3 runs (35 to 36 atoms): 1,278 to 1,476 s each on 16 vCPUs (AMD EPYC, Intel Xeon).", "vibrations by B3LYP-D4 in C-PCM water, in PySCF, 7 runs (26 to 33 atoms): 884 to 1,457 s each on 32 vCPUs (AMD EPYC, Intel Xeon).", "a search of outer waters by a learned potential (OrbMol-v2, with a cheap continuum), 5 runs (62 to 69 atoms): 643 to 1,988 s each on 32 vCPUs (AMD EPYC, Intel Xeon).", "relaxation with outer waters by B3LYP-D4 in C-PCM water, in PySCF, 10 runs (62 to 69 atoms): 1,784 to 4,922 s each on 32 vCPUs (AMD EPYC, Intel Xeon).", "a search of outer waters by a learned potential (OrbMol-v2, with a cheap continuum), with a closed-shell stand-in for the centre, 5 runs (62 to 69 atoms): 1,254 to 2,674 s each on 32 vCPUs (AMD EPYC, Intel Xeon).", "def2-TZVPD single points in PySCF, in three functionals in SMD water (69 atoms): 2,179 s on 60 vCPUs (Intel Xeon).", "def2-TZVPD single points in PySCF, in three functionals in SMD water, 4 runs (62 to 66 atoms): 1,877 to 4,289 s each on 32 vCPUs (AMD EPYC, Intel Xeon).", "vibrations with outer waters by B3LYP-D4 in C-PCM water, in PySCF, 14 runs (62 to 69 atoms): 2,575 to 5,125 s each on 32 vCPUs (AMD EPYC, Intel Xeon).", "vibrations by B3LYP-D4 in C-PCM water, in PySCF (23 atoms): 1,385 s on 16 vCPUs (AMD EPYC).", "a search for forms with more bound waters by a learned potential (OrbMol-v2, with a cheap continuum), with single points by B3LYP-D4 in C-PCM water in PySCF (29 atoms): 209 s on 16 vCPUs (Intel Xeon)."]}